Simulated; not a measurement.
{"formula": "Fr2LiCr3F12", "space_group": "R-3m", "property": "refractive index and optical absorption", "method": {"name": "r²SCAN+U by independent particles, moved to HSE06's gap, without excitons, local fields, phonons or spin–orbit coupling", "program": "dft", "known_error": "We have no test on magnets, and in our tests on 54 other crystals with direct gaps over 1.2 eV, it missed the refractive index measured below the gap by 3% on average."}, "notes": ["In a magnet one shift for all transitions is crude, and those within an ion's own shell, which colour many such crystals, are missing.", "The onsets share the error of HSE06's gap. In our tests on 44 magnetic insulators of 3d metals, HSE06 missed the measured gap, mostly an edge of absorption, by 0.7 eV on average, and was usually too wide.", "Coordinates of k are in the reciprocal axes of the conventional cell.", "The remaining notes are on the crystal's structure and ground state.", "Nearly all the compounds of Fr from which the hull is built are copies of like elements' compounds, so a missing competing phase is likelier than usual.", "In our tests on five chlorides and bromides, the gap in r²SCAN with a U was up to 1.5 eV too narrow. We have tested no fluoride, whose gap may be several eV too narrow.", "r²SCAN+U can choose the wrong magnetic order, or give one to a crystal that really has none."], "caution": "The crystal's structure or ground state is in some doubt; see the notes after the results.", "structure": {"cell": {"a": 7.258, "c": 17.973}, "sites": [["Fr", "6c", 0, 0, 0.37], ["Li", "3a", 0, 0, 0], ["Cr", "9d", 0.5, 0, 0.5], ["F", "18h", 0.1282, 0.8718, 0.1866], ["F", "18h", 0.1333, 0.8667, 0.9347]], "relaxed_in": "r²SCAN+U (U = 1 eV on Cr)", "starting_structure": "a guess, made by putting other elements into another crystal's structure, with its cell estimated from like compounds, by learned potentials and a fit to DFT's volumes"}, "values": {"refractive_index_at_long_wavelengths": 1.55, "electronic_permittivity": 2.41, "refractive_index_at_589_nm": 1.57, "refractive_index_at_589_nm_by_polarisation": {"across c": 1.55, "along c": 1.59}, "birefringence_at_long_wavelengths": 0.039, "birefringence_at_589_nm": 0.041, "abbe_number": 64, "onset_of_direct_absorption_at_1_per_μm_eV": 4.96, "onset_above_band_gap_eV": 0.16, "onset_of_direct_absorption_at_10_per_μm_eV": 8.18, "direct_absorption_at_589_nm_per_μm": 0, "efficiency_of_an_ideal_solar_cell_0.5_μm_thick_by_direct_absorption_percent": 0.0}, "ground_state": {"method": "r²SCAN+U", "program": "dft", "energy_above_hull_meV_per_atom": 0, "magnetic_order": "ferromagnetic", "kind_of_order_is_decided_in_this_method": false}, "notes_on_the_results": {"notes": ["Every transition is moved up by 1.76 eV, which makes the least direct gap 4.81 eV, as in HSE06. That is also its band gap, to within 0.02 eV.", "The transition across r²SCAN+U's least direct gap, at the zone-boundary point k = (0, 0, 1.5), is forbidden or nearly so: its Kane energy 2|p|²/m is under 0.01 eV. No transition at that point up to 3.0 eV higher has a mean Kane energy of 1 eV.", "Some polarisation reaches 1 per μm at 4.91 eV, and at 6.39 eV all of them do, a spread of 1.47 eV. By axis, it is first reached at 4.91 eV across c and 6.39 eV along c.", "Up to 12 eV, the mean ε₂, smoothed by 0.1 eV, has peaks of 0.19 at 5.7 eV and 2.0 at 10.5 eV.", "The remaining notes are on the crystal's structure and ground state.", "The magnetic order is undecided, since the lowest states are too close to rank with confidence."]}, "run_times": {"this_property": ["HSE06 single point with band energies (18 atoms, 3×3×3 k-mesh, bands at 4 k-points, spin-polarised): 37 s on 32 vCPUs (Intel Xeon).", "r²SCAN+U single point with independent-particle optics, 2 runs (18 atoms, 6×6×6 k-mesh, spin-polarised): 50 s (1 k-point for the optics, 45 empty bands) and 11 min (73 empty bands, k·p interpolation between the k-points) on 16 vCPUs (Intel Xeon).", "Together these used 3.4 vCPU-hours."]}}